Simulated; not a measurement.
{"formula": "Rb4Ac3PuO8", "space_group": "R-3m", "property": "band gap", "method": {"name": "HSE06, without phonons or spin–orbit coupling", "program": "dft", "known_error": "We have no test on such magnets, and in our tests on four magnetic dioxides of actinides HSE06 missed the measured gap by 0.3 eV on average."}, "notes": ["Whether the gap is direct is left open, since the calculated cell is nearly 4 copies of a smaller one, whose bands it folds together.", "Spin–orbit coupling, which is left out, splits a partly filled f shell, and may change this gap markedly.", "The remaining notes are on the crystal's structure and ground state.", "A partly filled 5f shell has several states in r²SCAN, and a calculation can end in one that is up to 0.1 eV per atom above the lowest, with another gap and another ranking of the magnetic orders.", "r²SCAN puts the filled 5f levels of plutonium too high and the empty ones too low, so the real gap may be much wider than r²SCAN's, as it was by 1.5 to 2 eV in our tests of three dioxides.", "r²SCAN can choose the wrong magnetic order, or give one to a crystal that really has none."], "caution": "The crystal's structure or ground state is in some doubt; see the notes after the results.", "values": {"band_gap_eV": 2.18, "gap_type": null, "least_direct_gap_eV": null, "band_gap_with_spin_orbit_eV": null}, "structure": {"cell": {"a": 7.626, "c": 19.69}, "sites": [["Rb", "3a", 0, 0, 0], ["Rb", "9e", 0.5, 0, 0], ["Ac", "9d", 0.5, 0, 0.5], ["Pu", "3b", 0, 0, 0.5], ["O", "6c", 0, 0, 0.2294], ["O", "18h", 0.1603, 0.8397, 0.5612]], "relaxed_in": "r²SCAN", "starting_structure": "a calculated one from the Alexandria database"}, "ground_state": {"method": "r²SCAN", "program": "dft", "energy_above_hull_meV_per_atom": 23, "band_gap_eV": 0.81, "band_gap_with_spin_orbit_eV": 0.6, "magnetic_order": "ferromagnetic", "kind_of_order_is_decided_in_this_method": false}, "notes_on_the_results": {"notes": ["HSE06 with spin–orbit coupling isn't set up here for magnets. The change that the coupling makes in r²SCAN would leave a gap of 1.97 eV, but what it does to this partly filled shell there needn't hold in HSE06.", "The remaining notes are on the crystal's structure and ground state.", "The ground state's moments on plutonium are the spins alone, without the orbital moments that spin–orbit coupling brings. The real moments on plutonium, and their order, may be quite different, or they may vanish.", "The magnetic order is undecided, since the lowest states are too close to rank with confidence. The spins lie 7.6 Å or more apart and hardly couple, so they would be paramagnetic at all but the lowest temperatures.", "A distortion to a lower symmetry shifts atoms by up to 0.01 Å, which is averaged out in the structure that is given."]}, "run_times": {"this_property": ["HSE06 single point with band energies, 2 runs (16 atoms, 3×3×3 k-mesh, bands at 5 k-points, spin-polarised): 4.1 to 5.8 min each on 32 vCPUs (AMD EPYC).", "PBEsol+U single point, 2 runs (16 atoms, 2×2×2 k-mesh, spin-polarised): 7 to 12 s each on 4 vCPUs (AMD EPYC).", "PBEsol+U search for the lowest filling of the orbitals (16 atoms, 2×2×2 k-mesh, spin-polarised, light settings): 31 s on 4 vCPUs (AMD EPYC).", "Together these used 5.3 vCPU-hours."]}}